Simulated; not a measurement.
{"formula": "CoIrAsO6", "space_group": "P-31c", "property": "relaxed structure and formation energy", "method": {"name": "r²SCAN+U (U = 2.3 eV on Co)", "program": "our DFT code", "known_error": "On oxides and halides with a U in our tests, it missed measured formation enthalpies by 0.03 eV per atom and volumes by 1% on average. Its competing phases and elements may have used any of our builds. Put on one zero, their energies agreed within 0.13 meV per atom in nine of ten, but about one magnetic run in fifty ended in another state."}, "notes": ["A learned potential took the relaxation's first steps, and DFT finished it. No distortion of lower symmetry was looked for, except any that an order of spins or orbitals brings, so the crystal may be unstable against one.", "The values with spin–orbit coupling rest on a further run, with no atom moved and the spins started along c. All the others leave it out. In our tests on six compounds, our DFT code and VASP differed by 0.01 eV per atom on average in the coupling's effect on the formation energy.", "The hull is built from a list of measured and predicted phases of these elements, in the same method. Most of those were relaxed by a learned potential and then loosely by DFT, which in a few left the potential's cell as it was.", "The energies of the metals with a U, and of O₂, F₂ and Cl₂, each have a shift that is fitted to measured formation enthalpies.", "The states at the Fermi level are averaged over about 0.1 eV.", "Our list of phases has no other structure of this formula, so none was compared.", "The magnetic orders were compared without spin–orbit coupling, which is strong on Ir, and can change which is lowest.", "r²SCAN+U can choose the wrong magnetic order, or give one to a crystal that really has none."], "caution": "Some of these results are doubtful; see the notes after them.", "values": {"formation_energy_eV_per_atom": -1.186, "energy_above_hull_meV_per_atom": 61, "band_gap_eV": 0.0, "states_at_fermi_level_per_eV_per_atom": 0.13, "unenhanced_sommerfeld_coefficient_mJ_per_K2_per_mol_of_atoms": 0.32, "density_g_per_cm3": 7.49, "volume_Å3_per_atom": 10.4, "magnetic_order": "ferrimagnetic", "kind_of_order_is_decided_in_this_method": false, "net_moment_μB_per_formula_unit": 1.0, "formation_energy_with_spin_orbit_eV_per_atom": -1.196, "band_gap_with_spin_orbit_eV": 0.0, "states_at_fermi_level_with_spin_orbit_per_eV_per_atom": 0.12, "dimensions_of_bonding": 3, "is_polar": false, "nearest_neighbours_Å": {"As–O": 1.85, "Ir–O": 1.95, "Co–O": 2.12}, "neighbours": {"Co": "6 O at 2.12 Å [CoO₆ octahedron]", "Ir": "6 O at 1.95 Å [IrO₆ octahedron, angles 79 to 96°]", "As": "6 O at 1.85 Å [AsO₆ octahedron, angles 85 to 93°]", "O": "1 As at 1.85 Å, 1 Ir at 1.95 Å and 1 Co at 2.12 Å"}, "shortest_distances_of_other_pairs_Å": {"Co–Ir": 3.61}, "lowest_mixture_of_other_formulas": [{"formula": "CoAs2O6", "space_group": "P-31m", "share_of_atoms": 0.5, "formation_energy_eV_per_atom": -1.44, "structure_is_from": "the Materials Project"}, {"formula": "CoIrO4", "space_group": "I4_1md", "share_of_atoms": 0.333, "formation_energy_eV_per_atom": -1.057, "structure_is_from": "Alexandria"}, {"formula": "IrO2", "space_group": "P4_2/mnm", "share_of_atoms": 0.167, "formation_energy_eV_per_atom": -1.048, "structure_is_from": "the Materials Project"}], "energy_above_that_mixture_meV_per_atom": 61}, "structure": {"cell": {"a": 4.98, "c": 8.719}, "sites": [["Co", "2b", 0, 0, 0], ["Ir", "2c", "1/3", "2/3", 0.25], ["As", "2d", "2/3", "1/3", 0.25], ["O", "12i", 0.0165, 0.3623, 0.6344]], "relaxed_in": "r²SCAN+U (U = 2.3 eV on Co)", "before_relaxation": {"source": "a calculated one from the Alexandria database", "space_group": "P-31c", "cell": {"a": 5.053, "c": 8.814}, "sites": [["Co", "2b", 0, 0, 0], ["Ir", "2c", "1/3", "2/3", 0.25], ["As", "2d", "2/3", "1/3", 0.25], ["O", "12i", 0.0145, 0.3586, 0.6345]]}}, "notes_on_the_results": {"notes": ["Through its 6 O, Co shares corners with 6 Ir and 6 As. Through its 6 O, Ir shares edges with 3 As, and corners with 6 Co. Through its 6 O, As shares edges with 3 Ir, and corners with 6 Co.", "The formation energy is relative to Co's fitted energy, fcc Ir, black As (not its usual form) and O₂'s fitted energy.", "The magnetic order is undecided, since the lowest states are too close to rank with confidence.", "The Co and Ir ions lie on a symmetry axis and, by a rough count from the net moment, may have their d level partly filled, and no run started from a Jahn–Teller distortion that alternates from ion to ion. So r²SCAN+U could have missed a gap that needs such a distortion, or an order of the orbitals or charges.", "Occupations of the d shells' natural orbitals, out of 1 for each spin, with U = 2.3 eV on Co: Co, majority 1.00, 0.99 × 2, 0.98 × 2 and minority 0.99 × 2, 0.10 × 2, 0.04.", "The electrons with a U may settle in several states, and this is the lowest that a search found in this cell.", "It has no gap, as the valence and conduction bands overlap, by at least 0.23 eV.", "With spin–orbit coupling it has no gap, as the valence and conduction bands, of both spins together, touch. Without it there is none, as they overlap by at least 0.23 eV.", "The crystal comes out as a metal with its U, which suits insulators: a U favours moments, and an order of charges or orbitals that would open a gap can be missed."]}, "run_times": {"relaxation_and_ground_state": ["The learned potential PET-OMat, first guess at the structure, which DFT may not use (18 atoms): 11 s on 4 vCPUs (AMD EPYC).", "Our DFT code, r²SCAN+U single point, 7 runs (18 atoms): from 9 s (48 k-points, spin-polarised, light settings) to 24 s (192 k-points, spin-polarised, light settings) on 4 vCPUs (AMD EPYC), summing to 1.8 min.", "Our DFT code, r²SCAN+U single point, 11 runs (spin-polarised): from 9 s (18 atoms, 196 k-points, light settings) to 47 s (36 atoms, 96 k-points, light settings) on 16 vCPUs (AMD EPYC), summing to 4.0 min.", "Our DFT code, r²SCAN+U search for the lowest filling of the orbitals, 2 runs (18 atoms, 18 k-points, spin-polarised, light settings): 12 to 60 s each on 4 vCPUs (AMD EPYC).", "Our DFT code, r²SCAN+U relaxation, 5 runs (spin-polarised): from 22 s (18 atoms, 320 k-points, 6 steps) to 3.1 min (36 atoms, 108 k-points, 8 steps) on 16 vCPUs (AMD EPYC), summing to 8.0 min.", "Our DFT code, r²SCAN+U single point with band energies, 5 runs (18 atoms, 600 k-points, spin-polarised): from 16 s (bands at 48 k-points) to 46 s (bands at 476 k-points) on 16 vCPUs (AMD EPYC), summing to 2.2 min.", "Our DFT code, r²SCAN+U single point with density of states (18 atoms, 144 k-points, 1,152-point k-mesh for the density of states, spin-polarised): 18 s on 16 vCPUs (AMD EPYC).", "Our DFT code, r²SCAN+U+SOC single point with density of states (18 atoms, 144 k-points, 1,152-point k-mesh for the density of states): 3.0 min on 16 vCPUs (AMD EPYC).", "Our DFT code, r²SCAN+U+SOC single point with band energies (18 atoms, 144 k-points, bands at 18 k-points): 26 s on 16 vCPUs (AMD EPYC).", "Together these used 5.0 vCPU-hours."]}}